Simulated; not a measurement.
{"formula": "Cu6GeWS8", "space_group": "P6_3mc", "property": "band gap under pressure", "method": {"name": "r²SCAN, from cells of slightly less and more volume with the shape and atoms relaxed, at 0 K", "program": "dft", "known_error": "In our tests of r²SCAN on nine mostly stiff crystals without moments, the gap's dE/d ln V was on average 1.0 eV from the measured one and its dE/dP 7 meV per GPa, though a soft crystal's error per GPa can be many times that."}, "notes": ["The slopes leave out spin–orbit coupling, which can change them.", "The remaining notes are on the crystal's structure and ground state.", "r²SCAN puts Cu's and Ag's filled d levels too high, so such a compound's gap is typically 0.6 to 1.1 eV too narrow, and can close."], "values": {"gap_slope_with_pressure_meV_per_GPa": 37.4, "gap_slope_with_log_volume_eV": -2.48, "least_direct_gap_slope_with_log_volume_eV": null, "hydrostatic_bulk_modulus_GPa": 66.3}, "structure": {"cell": {"a": 7.516, "c": 12.354}, "sites": [["Cu", "6c", 0.1615, 0.8385, 0], ["Cu", "6c", 0.4968, 0.5032, 0.2487], ["Ge", "2a", 0, 0, 0.2471], ["W", "2b", "1/3", "2/3", 0.8762], ["S", "2a", 0, 0, 0.429], ["S", "2b", "1/3", "2/3", 0.6938], ["S", "6c", 0.164, 0.836, 0.1851], ["S", "6c", 0.4969, 0.5031, 0.9363]], "relaxed_in": "r²SCAN", "starting_structure": "a measured one from the Crystallography Open Database"}, "ground_state": {"method": "r²SCAN", "program": "dft", "energy_above_hull_meV_per_atom": 0, "band_gap_eV": 1.19, "band_gap_with_spin_orbit_eV": 1.15, "magnetic_order": "none"}, "notes_on_the_results": {"notes": ["With 2% less and more volume (steps of 0.02 in ln V), and the shape and atoms relaxed, the pressure changes by +1.39 and −1.26 GPa, which is a bulk modulus of 66.3 GPa. Each 1% of volume changes a by 0.35% and c by 0.30%.", "The r²SCAN gap changes by +49 meV when squeezed and by −50 meV when stretched, so dE/d ln V is −2.48 eV and dE/dP is 37.4 meV per GPa.", "The least direct gap is given no slope, since the cell folds the bands of a smaller one."]}, "run_times": {"this_property": ["r²SCAN relaxation in a fixed cell, 5 runs (32 atoms, 75 k-points): from 27 s (1 step) to 62 s (5 steps) on 16 vCPUs (AMD EPYC), summing to 4.0 min.", "r²SCAN single point with band energies, 3 runs (32 atoms, 18 k-points, bands at 24 k-points): 23 to 48 s each on 16 vCPUs (AMD EPYC), summing to 98 s.", "Together these used 91 vCPU-minutes."]}}